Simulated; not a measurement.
{"formula": "Rb2AgPS4", "space_group": "P-1", "property": "electric field gradients and quadrupole couplings", "method": {"name": "r²SCAN+rVV10", "program": "dft", "known_error": "In our tests on 74 crystals, 83 quadrupole couplings of various elements lay typically 10% from the measured ones, and within 25% four times in five, though small ones can be far off."}, "notes": ["The gradients are for atoms at rest. Vzz is the tensor's principal value of largest size. A coupling is the size of eQVzz/h, for the isotope's tabulated quadrupole moment Q (Stone, IAEA, INDC(NDS)-0833, 2021). A site's number counts its element's sites in the structure's order.", "The remaining notes are on the crystal's structure and ground state.", "r²SCAN+rVV10 puts Cu's and Ag's filled d levels too high, so such a compound's gap is typically 0.6 to 1.1 eV too narrow, and can close."], "values": {"sites": {"Rb1": {"Vzz_1e21_V_per_m2": 4.56, "asymmetry": 0.61, "Vzz_axis": "towards a neighbouring S", "isotope": "87Rb", "quadrupole_coupling_size_MHz": 14.7, "highest_NQR_line_MHz": 7.81}, "Rb2": {"Vzz_1e21_V_per_m2": 5.23, "asymmetry": 0.31, "Vzz_axis": "at 77° to its shortest bond (to S)", "isotope": "87Rb", "quadrupole_coupling_size_MHz": 16.9, "highest_NQR_line_MHz": 8.57}, "Ag": {"Vzz_1e21_V_per_m2": 11.5, "asymmetry": 0.35}, "P": {"Vzz_1e21_V_per_m2": -1.12, "asymmetry": 0.61}, "S1": {"Vzz_1e21_V_per_m2": 17.7, "asymmetry": 0.32, "isotope": "33S", "quadrupole_coupling_size_MHz": 29.7, "highest_NQR_line_MHz": 15.1}, "S2": {"Vzz_1e21_V_per_m2": 17.7, "asymmetry": 0.16, "isotope": "33S", "quadrupole_coupling_size_MHz": 29.6, "highest_NQR_line_MHz": 14.9}, "S3": {"Vzz_1e21_V_per_m2": 19.5, "asymmetry": 0.04, "isotope": "33S", "quadrupole_coupling_size_MHz": 32.8, "highest_NQR_line_MHz": 16.4}, "S4": {"Vzz_1e21_V_per_m2": 18.2, "asymmetry": 0.35, "isotope": "33S", "quadrupole_coupling_size_MHz": 30.5, "highest_NQR_line_MHz": 15.6}}}, "structure": {"cell": {"a": 6.608, "b": 6.846, "c": 10.895, "alpha": 95.13, "beta": 107.68, "gamma": 111.35}, "sites": [["Rb", "2i", 0.0587, 0.0204, 0.3102], ["Rb", "2i", 0.3487, 0.7309, 0.1023], ["Ag", "2i", 0.2845, 0.5911, 0.4147], ["P", "2i", 0.3668, 0.6441, 0.7338], ["S", "2i", 0.0732, 0.5599, 0.7841], ["S", "2i", 0.3419, 0.3689, 0.6233], ["S", "2i", 0.3439, 0.2305, 0.0989], ["S", "2i", 0.374, 0.8687, 0.62]], "relaxed_in": "r²SCAN+rVV10", "starting_structure": "a calculated one from the Materials Project"}, "ground_state": {"method": "r²SCAN+rVV10", "program": "dft", "energy_above_hull_meV_per_atom": 0, "magnetic_order": "none"}, "run_times": {"this_property": ["r²SCAN+rVV10 single point with electric field gradients (16 atoms, 90 k-points): 14 s on 16 vCPUs (AMD EPYC)."]}}